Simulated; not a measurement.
{"formula": "BiCdInS4", "space_group": "Imma", "property": "relaxed structure and formation energy", "method": {"name": "r²SCAN+rVV10", "program": "dft"}, "notes": ["A learned potential took the relaxation's first steps, and DFT finished it. No distortion of lower symmetry was looked for, except any that an order of spins or orbitals brings, so the crystal may be unstable against one.", "The values with spin–orbit coupling rest on a further run, with no atom moved. All the others leave it out. In our tests on four compounds of Pb, formation energies lay 0.12 eV per atom below measured enthalpies on average without the coupling, and 0.03 below with it.", "The hull is built from a list of measured and predicted phases of these elements, in the same method. Most of those were relaxed by a learned potential and then loosely by DFT, which in a few left the potential's cell as it was.", "Without spin–orbit coupling, which lowers free atoms of Tl, Pb, Bi and Po, the cohesive energy is too high.", "A label such as S1 counts that element's sites, in the structure's order.", "Our list of phases has no other structure of this formula, so none was compared."], "caution": "Some of these results are doubtful; see the notes after them.", "values": {"formation_energy_eV_per_atom": -0.646, "energy_above_hull_meV_per_atom": 39, "cohesive_energy_eV_per_atom": 3.34, "band_gap_eV": 0.99, "gap_is_direct": false, "least_direct_gap_eV": 1.8, "density_g_per_cm3": 5.4, "volume_Å3_per_atom": 24.79, "magnetic_order": "none", "formation_energy_with_spin_orbit_eV_per_atom": -0.594, "band_gap_with_spin_orbit_eV": 0.96, "least_direct_gap_with_spin_orbit_eV": 1.8, "dimensions_of_bonding": 3, "is_polar": false, "nearest_neighbours_Å": {"Cd–S": 2.54, "In–S": 2.62, "Bi–S": 2.78}, "neighbours": {"Bi": "6 S (4 at 2.78 and 2 at 2.80 Å) [BiS₆ octahedron, angles 84 to 96°]", "Cd": "4 S (2 at 2.54 and 2 at 2.56 Å) [CdS₄ tetrahedron, angles 102 to 114°]", "In": "6 S (2 at 2.62 and 4 at 2.66 Å) [InS₆ octahedron, angles 85 to 95°]", "S1": "1 Cd at 2.54 Å, 1 In at 2.62 Å and 2 Bi at 2.78 Å", "S2": "1 Cd at 2.56 Å, 2 In at 2.66 Å and 1 Bi at 2.80 Å"}, "shortest_distances_of_other_pairs_Å": {"In–In": 3.93, "Bi–Bi": 3.94, "Bi–In": 3.95}, "lowest_mixture_of_other_formulas": [{"formula": "Bi2CdS4", "space_group": "C2/m", "share_of_atoms": 0.5, "formation_energy_eV_per_atom": -0.55, "structure_is_by_analogy": true}, {"formula": "CdIn2S4", "space_group": "Fd-3m", "share_of_atoms": 0.5, "formation_energy_eV_per_atom": -0.819, "structure_is_from": "the Materials Project"}], "energy_above_that_mixture_meV_per_atom": 39}, "structure": {"cell": {"a": 7.871, "b": 7.863, "c": 11.217}, "sites": [["Bi", "4c", 0.25, 0.25, 0.25], ["Cd", "4e", 0, 0.25, 0.6243], ["In", "4a", 0, 0, 0], ["S", "8h", 0, 0.0012, 0.2336], ["S", "8i", 0.2273, 0.25, 0.0008]], "relaxed_in": "r²SCAN+rVV10", "before_relaxation": {"source": "a calculated one from the Alexandria database", "space_group": "Imma", "cell": {"a": 7.968, "b": 7.975, "c": 11.333}, "sites": [["Bi", "4c", 0.25, 0.25, 0.25], ["Cd", "4e", 0, 0.25, 0.6253], ["In", "4a", 0, 0, 0], ["S", "8h", 0, 0.0033, 0.2337], ["S", "8i", 0.2265, 0.25, 0.0012]]}}, "notes_on_the_results": {"notes": ["Through its 6 S, Bi shares edges with 2 Bi and 4 In, and corners with 6 Cd. Through its 4 S, Cd shares corners with 6 Bi and 6 In. Through its 6 S, In shares edges with 4 Bi and 2 In, and corners with 6 Cd.", "The formation energy is relative to rhombohedral Bi, hcp Cd, fcc In and orthorhombic S₈.", "No moments survive from a start with parallel spins.", "The band gap is indirect, from the zone-boundary point k = (0, 0, 1) to Γ. The least direct gap lies at Γ. Here k is in the reciprocal axes of the conventional cell.", "Spin–orbit coupling narrows the gap in r²SCAN+rVV10 little, if at all. In our tests on such compounds of Pb, Bi or Po, that gap was typically 20 to 30% narrower than HSE06's, which may itself be too wide."], "on_the_method": {"known_error": "On compounds with a large volume per atom in our tests, it missed measured formation enthalpies by 0.06 eV per atom and volumes by 1.7% on average. Its competing phases and elements may have used any of our builds. Put on one zero, their energies agreed within 0.13 meV per atom in nine of ten, but about one magnetic run in fifty ended in another state."}}, "run_times": {"relaxation_and_ground_state": ["The learned potential PET-MAD, first guess at the structure, which DFT may not use (14 atoms): 9 s on 4 vCPUs (Intel Xeon).", "r²SCAN+rVV10 single point, 3 runs (14 atoms): from 9 s (16 k-points) to 24 s (5×5×5 k-mesh) on 4 vCPUs (Intel Xeon), summing to 49 s.", "r²SCAN+rVV10 relaxation (14 atoms, 3×3×3 k-mesh, 5 steps): 12 s on 16 vCPUs (Intel Xeon).", "r²SCAN+rVV10 single point with band energies (14 atoms, 3×3×3 k-mesh, bands at 46 k-points): 11 s on 16 vCPUs (Intel Xeon).", "r²SCAN+rVV10 single point with band energies (14 atoms, 3×3×3 k-mesh, bands at 23 k-points): 18 s on 4 vCPUs (Intel Xeon).", "r²SCAN+rVV10+SOC single point with band energies (14 atoms, 16 k-points, bands at 11 k-points): 13 s on 16 vCPUs (Intel Xeon).", "Together these used 15 vCPU-minutes."]}}